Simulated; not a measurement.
{"formula": "AlHS", "space_group": "Pnnm", "property": "orbital make-up of the electronic states", "method": {"name": "r²SCAN+rVV10, with Löwdin's projections of the states", "program": "our DFT code", "known_error": "In our tests on 61 crystals, our DFT code and VASP agreed within 0.05 eV on a centre and 1 point on a share nine times in ten, but another choice of orbitals often changes a share by 10 to 60% of itself, and typically moves a centre by 0.1 eV, or by 0.3 for an early metal's d and 0.7 for a metal's p."}, "notes": ["Our DFT code projects the states on free atoms' orbitals, made orthogonal by Löwdin's method, and our own script averages over energy, so counts and shares are approximate.", "A shell's centre is the mean energy of the middle 80% of its filled states, over all its element's atoms, and its marks are the means around their 10% and 90% points. Its count includes its share of the bonds, so a formally empty shell has one too.", "Energies are from the valence-band top, and states are counted down to −12 eV, or −17 for Al 3p and S 3p. A shell may have gaps between its marks, so its centre is a mean and needn't be a level. Weight in a distant band can pull a mark far out, and the centre too.", "The shares of the highest filled and the lowest empty state are means over any states that are degenerate with them. Those within 0.3 eV can differ, since a flatter band nearby can outweigh that state.", "The rest of the states lies in shells that aren't named, such as most elements' outer s, or in no orbital, as between the atoms.", "The remaining notes are on the crystal's structure and ground state.", "The gap in r²SCAN+rVV10 is typically 20 to 30% too narrow, by our tests."], "structure": {"cell": {"a": 4.807, "b": 11.689, "c": 3.635}, "sites": [["Al", "4g", 0.031, 0.1602, 0], ["H", "4g", 0.2423, 0.0576, 0], ["S", "4g", 0.2409, 0.3382, 0]], "relaxed_in": "r²SCAN+rVV10", "starting_structure": "a calculated one, made by putting other elements into a structure from the Materials Project or the Crystallography Open Database and relaxing it with the learned potential PET-OMat"}, "values": {"filled_shells": {"Al 3p": {"electrons_per_atom": 1.6, "centre_eV": null, "lower_mark_eV": null, "upper_mark_eV": -1.1}, "H 1s": {"electrons_per_atom": 1.2, "centre_eV": -1.85, "lower_mark_eV": -4.8, "upper_mark_eV": -0.5}, "S 3p": {"electrons_per_atom": 4.7, "centre_eV": -2.36, "lower_mark_eV": -5.0, "upper_mark_eV": -0.7}}, "shares_within_0.3_eV_of_the_valence_band_top_percent": {"S 3p": 62, "H 1s": 25, "Al 3p": 8, "the rest": 5}, "shares_within_0.3_eV_of_the_conduction_band_bottom_percent": {"Al 3p": 61, "S 3p": 7, "H 1s": 2, "the rest": 30}, "shares_of_the_highest_filled_state_percent": {"S 3p": 66, "H 1s": 23, "Al 3p": 5, "the rest": 5}, "shares_of_the_lowest_empty_state_percent": {"Al 3p": 66, "S 3p": 5, "H 1s": 3, "the rest": 26}}, "ground_state": {"method": "r²SCAN+rVV10", "program": "our DFT code", "energy_above_hull_meV_per_atom": 41, "magnetic_order": "none"}, "notes_on_the_results": {"notes": ["Part of Al 3p lies far down, among the s bands, which pull its lower mark down to −12.5 eV, and can pull its centre too, which comes out at −4.39 eV, so neither is given as a value."]}, "run_times": {"this_property": ["Our DFT code, r²SCAN+rVV10 single point with density of states (12 atoms, 105 k-points, 900-point k-mesh for the density of states): 8 s on 16 vCPUs (AMD EPYC)."]}}